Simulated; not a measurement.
{"formula": "Sc5RhAu4", "space_group": "P4/mmm", "property": "plasma frequency and Fermi velocity", "method": {"name": "r²SCAN", "program": "The DFT code and BoltzTraP2 26.3.1", "known_error": "In our tests on 28 metals, its plasma frequencies missed the measured ones by 13% in the median and were mostly too high, most of all in the magnets Fe and FeSn, at 1.7 and 2.6 times the measured."}, "notes": ["BoltzTraP2 interpolated the bands from 1848 irreducible k-points. The sums over the Fermi surface are at 300 K, without spin–orbit coupling. The plasma frequency is Drude's, unscreened. All electrons are taken to have one mean free path λ, which isn't calculated. Correlations that make electrons heavier are left out."], "values": {"plasma_frequency_eV": 5.32, "rms_fermi_velocity_1e5_m_per_s": 5.84, "resistivity_times_mean_free_path_1e-16_ohm_m2": 10.5, "lowest_plasma_frequency_eV": 4.68, "highest_plasma_frequency_eV": 5.62, "resistivity_times_mean_free_path_along_best_axis_1e-16_ohm_m2": 9.53, "resistivity_times_mean_free_path_along_worst_axis_1e-16_ohm_m2": 13.3}, "structure": {"cell": {"a": 3.326, "c": 17.004}, "sites": [["Sc", "1a", 0, 0, 0], ["Sc", "2g", 0, 0, 0.2041], ["Sc", "2g", 0, 0, 0.4081], ["Rh", "1d", 0.5, 0.5, 0.5], ["Au", "2h", 0.5, 0.5, 0.1008], ["Au", "2h", 0.5, 0.5, 0.3063]], "relaxed_in": "r²SCAN", "starting_structure": "a calculated one from the Alexandria database"}, "ground_state": {"method": "r²SCAN", "program": "dft", "energy_above_hull_meV_per_atom": 17, "magnetic_order": "none"}, "notes_on_the_results": {"notes": ["The plasma frequency is 5.62 eV in the ab plane and 4.68 along c, with a root mean square of 5.32. On their own k-mesh, these sums have 0.60 states per eV and atom at the Fermi level.", "The resistivity times λ is 9.53 × 10⁻¹⁶ Ω m² in the ab plane and 13.3 along c, with a harmonic mean of 10.5."]}, "run_times": {"this_property": ["r²SCAN single point with band energies (10 atoms, 288 k-points, bands at 56 k-points): 22 s on 4 vCPUs (AMD EPYC).", "r²SCAN single point with band energies, 9 runs (10 atoms, 288 k-points): from 10 s (bands at 128 k-points) to 29 s (bands at 924 k-points) on 16 vCPUs (AMD EPYC), summing to 3.2 min.", "BoltzTraP2, band interpolation and Boltzmann transport, 5 runs (10 atoms, 10 bands): from 8 s (56 irreducible k-points) to 40 s (1,848 irreducible k-points) on 4 vCPUs (AMD EPYC), summing to 86 s.", "Together these used 59 vCPU-minutes."]}}